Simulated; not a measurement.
{"formula": "AgCu2TaS4", "space_group": "P-42m", "property": "effective masses", "method": {"name": "r²SCAN without spin–orbit coupling or phonons, as the bare bands' conductivity masses, averaged over each edge's carriers at 300 K", "program": "The DFT code and BoltzTraP2 26.3.1", "known_error": "In our tests against HSE06 with spin–orbit coupling, r²SCAN's mean masses were 8% off for the electrons of 12 semiconductors and 13% off for the holes of nine, which were mostly too light."}, "notes": ["A carrier's mass is the harmonic mean over directions.", "The distance to the next band is the least at one k-point, among the states within 0.1 eV of the edge.", "Spin–orbit coupling on its heavy atoms can change the masses markedly.", "Spin–orbit coupling splits a degenerate valence top, and can make the holes' density-of-states mass lighter.", "The remaining notes are on the crystal's structure and ground state.", "r²SCAN puts Cu's and Ag's filled d levels too high, so such a compound's gap is typically 0.6 to 1.1 eV too narrow, and can close."], "structure": {"cell": {"a": 5.536, "c": 5.982}, "sites": [["Ag", "1a", 0, 0, 0], ["Cu", "2f", 0.5, 0, 0.5], ["Ta", "1c", 0, 0, 0.5], ["S", "4n", 0.2467, 0.2467, 0.287]], "relaxed_in": "r²SCAN", "starting_structure": "a calculated one, made by putting other elements into a structure from the Materials Project or the Crystallography Open Database and relaxing it with the learned potential PET-OMat"}, "values": {"electron_mass_mₑ": 1.2, "electron_masses_by_direction_mₑ": {"in the ab plane": 1.1, "along c": 1.7}, "electron_density_of_states_mass_mₑ": 1.2, "effective_density_of_conduction_states_at_300_K_per_cm3": 3.5e+19, "conduction_bottom_at": "Z", "distance_to_the_next_conduction_band_eV": 0.59, "hole_mass_mₑ": 0.98, "hole_masses_by_direction_mₑ": {"in the ab plane": 1.3, "along c": 0.68}, "hole_density_of_states_mass_mₑ": 1.8, "effective_density_of_valence_states_at_300_K_per_cm3": 6.1e+19, "valence_top_at": "A", "distance_to_the_next_valence_band_eV": 0.0}, "ground_state": {"method": "r²SCAN", "program": "dft", "energy_above_hull_meV_per_atom": 0, "magnetic_order": "none"}, "notes_on_the_results": {"notes": ["Two bands meet at the valence top."]}, "run_times": {"this_property": ["r²SCAN single point with band energies (8 atoms, 48 k-points, bands at 42 k-points): 12 s on 4 vCPUs (AMD EPYC).", "r²SCAN single point with band energies, 4 runs (8 atoms, 48 k-points): from 10 s (bands at 250 k-points) to 17 s (bands at 200 k-points) on 16 vCPUs (AMD EPYC), summing to 47 s.", "BoltzTraP2, band interpolation and Boltzmann transport (8 atoms, 6 bands, 452 irreducible k-points): 4 s on 4 vCPUs (Intel Xeon).", "Together these used 14 vCPU-minutes."]}}